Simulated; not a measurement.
{"formula": "Ti3Co2Pt", "space_group": "P4/mmm", "property": "magnetic ground state among collinear orders", "method": {"name": "r²SCAN", "program": "dft", "known_error": "On metals of V to Ni other than oxides and halides in our tests, it told rightly whether a magnet has a net moment or is an antiferromagnet in 82 of 96, made strong magnets' net moments 14% too large on average, and gave moments to 13 of 22 that have no magnetic order. Its competing phases and elements may have used any of our builds. Put on one zero, their energies agreed within 0.13 meV per atom in nine of ten, but about one magnetic run in fifty ended in another state."}, "notes": ["The moments are spins alone, and a site's is that within a sphere whose radius is about 0.4 of its atom's shortest bond.", "A label such as Ti1 counts that element's sites, in the structure's order.", "The values with spin–orbit coupling rest on a further run, with no atom moved and the spins started along c. All the others leave it out.", "The polarisation is averaged over about 0.1 eV.", "Moments that are too large can reverse the polarisation's sign, as they do in iron.", "r²SCAN puts the magnetic metals Cr, Fe and Co too low in energy beside many of their compounds, so one that has been made can seem unstable, most of all where that element is among its competing phases.", "In our tests r²SCAN made most magnetic metals' net moments too large, a few by over half. A weak moment can be several times too large, and even a large one may not be real."], "caution": "Some of these results are doubtful; see the notes after them.", "values": {"magnetic_order": "ferromagnetic", "kind_of_order_is_decided_in_this_method": false, "net_moment_μB_per_formula_unit": 2.86, "magnetisation_T": 0.39, "site_moments_μB": {"Ti1": -0.16, "Ti2": 0.05, "Co": 1.56, "Pt": 0.07}, "spin_polarisation_at_fermi_level_percent": 51, "with_spin_orbit": {"sizes_of_spin_moments_μB": {"Ti": {"from": 0.05, "to": 0.18}, "Co": 1.57}, "net_spin_moment_μB_per_formula_unit": 2.86}, "without_it_on_the_same_k_points": {"sizes_of_spin_moments_μB": {"Ti": {"from": 0.06, "to": 0.18}, "Co": 1.57}, "net_spin_moment_μB_per_formula_unit": 2.9}, "list_of_orders": [{"order": "spins opposed in none of the Co–Co pairs at 2.98 Å, none at 3.06 Å and all at 6.09 Å", "energy_meV_per_magnetic_atom": -0.2}, {"order": "parallel spins", "energy_meV_per_magnetic_atom": 0}, {"order": "spins opposed in all of the Co–Co pairs at 2.98 Å, none at 3.06 Å and all at 6.09 Å", "energy_meV_per_magnetic_atom": 26}, {"order": "spins opposed in none of the Co–Co pairs at 2.98 Å, half at 3.06 Å and none at 6.09 Å", "energy_meV_per_magnetic_atom": 43}]}, "structure": {"cell": {"a": 3.076, "c": 9.015}, "sites": [["Ti", "1a", 0, 0, 0], ["Ti", "2g", 0, 0, 0.3209], ["Co", "2h", 0.5, 0.5, 0.1649], ["Pt", "1d", 0.5, 0.5, 0.5]], "relaxed_in": "r²SCAN", "starting_structure": "a calculated one from the Alexandria database"}, "ground_state": {"method": "r²SCAN", "program": "dft", "energy_above_hull_meV_per_atom": 48}, "notes_on_the_results": {"notes": ["By their coarse meshes of k-points, the list's energies can be several meV off.", "The crystal's relaxation moved far from the starting structure.", "The magnetic order is undecided, since the lowest states are too close to rank with confidence. One of them has opposed spins and no net moment, and the values are for another.", "This is the lowest state found from 24 collinear starts. The list's distances and energies, per Co, are from rougher runs with fewer k-points, on one structure close to the final one. With the two compared states relaxed and with the full k-points, the best other state lies 0.8 meV per Co higher. The list leaves out further states, from +61 up."]}}